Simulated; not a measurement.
{"material": "amorphous SiO₂/largely crystalline HfO₂ with an oxide layer of 50% Mg and 50% Nb", "family": "dipole layers between amorphous silica and largely crystalline hafnia", "design": {"dopant": "Nb", "codopant": "Mg", "share": 50}, "added_cations_1e14_per_cm2": {"Mg": 3.63, "Nb": 3.63}, "method": "Learned potentials made this structure. NEP89 quenched the two films, and PET-MAD relaxed them, and then, with every mass set to 25 u, melted the middle of the stack at 5000 K, held it at 3200 K for 4.5 ps, cooled it to 1400 K in 9 ps and then to 100 K, and relaxed it. r²SCAN at 500 eV (PAW, Γ point, dipole correction) then relaxed it for up to 12 steps, towards 0.12 eV/Å. Atoms tagged 0 stayed where the potentials put them, and those tagged 2 moved as one body. The undoped stacks' and crystalline oxides' values were calculated beforehand in the DFT code, with the same PAW files. A threshold shift is the vacuum step of a blank, which is the same stack with a layer of HfO₂, less this stack's.", "check_against_measurements": "This method missed its check: for six elements, differences between mean shifts were 0.32 V off, where 0.25 was allowed and predicting no change gives 0.44. That supports a large change's direction, and not its size. The other quantities are unchecked. No measured shift was compared for Nb.", "limits": "There is no silicon channel, gate metal or fixed charge, and the layer was put at the interface by hand. The potentials have no explicit long-range electrostatics. PET-MAD's energies favour large dipoles more than r²SCAN's do, so it probably exaggerates differences between layers. The slab's free faces can set its gap. The melt's height is fixed by an assumed volume for each oxide, which the added thickness mostly repeats.", "note": "This is one small glass. Its step scatters from glass to glass by 0.6 to 1.2 V, depending on the layer, so only the mean of many is a prediction. A state's shares are as the DFT code divides it among the atoms, and another division would give other shares.", "zero_of_the_shifts": "The blank only adds HfO₂ to HfO₂, which should shift nothing, yet its vacuum step lies 0.26 ± 0.05 V from that of the stack with no layer, for an unknown cause. So the zero of these shifts is unsure by about that much, and those from the blank were mostly more negative than the measured ones. This layer's mean shift is negative from the blank and positive from the stack with no layer, so the calculation doesn't show which way it moves a threshold.", "threshold_shift_of_all_cells_V": {"mean": -0.062, "standard_error": 0.082, "cells": 128, "mean_from_the_stack_with_no_layer": 0.203}, "r2SCAN": {"vacuum_step_hafnia_less_silica_eV": -2.072, "slab_gap_eV": 2.831, "highest_filled_state_shares": {"O": 0.94, "Si": 0.04, "Hf": 0.0, "Mg": 0.02, "Nb": 0.0}, "lowest_empty_state_shares": {"O": 0.33, "Si": 0.0, "Hf": 0.07, "Mg": 0.0, "Nb": 0.6}, "threshold_shift_V": 0.282, "largest_force_left_eV_per_angstrom": 0.071, "dopants": {"Mg": {"effective_coordination_number": 3.88, "oxygen_bond_angstrom": 1.969, "share_of_its_oxygens_on_Si": 0.42, "share_of_its_oxygens_on_Hf": 0.5}, "Nb": {"effective_coordination_number": 4.4, "oxygen_bond_angstrom": 1.91, "share_of_its_oxygens_on_Si": 0.16, "share_of_its_oxygens_on_Hf": 0.74}}, "Si_O_Si_bridges": 41, "oxygens_on_one_Si": 14, "O_O_bonds": 0}, "structure_from_the_learned_potentials": {"cell_angstrom": [10.5, 10.5, 29.0], "elements": "O O Si O Si O Si O O O O Si O Si O O Si O O O O O O Si O O O O Si O O O Si Si Si O O Si O O Si O Si O O Si Si O O Si O Si Si O Si Si O O O O O O O O O O O Si O O Si Si Hf O O Hf O Hf Hf O O O O O O Hf O Hf O O O O O Hf Hf O Hf Hf O O Hf Hf O O Hf Hf Hf O O Hf O Hf O O O O O O Hf Hf O O O Hf O Hf O O O O O O O O O O O O Hf O O O Hf Hf O O Mg O Mg Mg Nb O Mg O O O O Nb O O Nb Nb O O O O", "tags": "1110001100010010101011111100111101111010010011000101000010111001101101012222221122122222112122221221112112112121112222121212112111211111211211211111111111111111111111", "positions_angstrom": [[7.177, 2.805, 10.434], [3.605, 5.559, 9.982], [1.061, 7.113, 11.359], [10.055, 2.446, 9.047], [4.059, 4.326, 6.097], [10.076, 6.903, 7.888], [4.658, 5.514, 11.218], [8.338, 1.456, 12.419], [9.13, 8.247, 6.01], [6.52, 6.773, 7.851], [8.006, 0.011, 5.942], [5.234, 9.692, 10.936], [5.602, 4.932, 6.031], [1.937, 6.441, 5.789], [1.412, 7.364, 9.793], [5.473, 0.71, 6.679], [4.817, 7.83, 13.44], [7.048, 4.171, 8.083], [7.555, 6.617, 12.166], [9.766, 10.467, 7.795], [9.065, 0.254, 10.237], [5.6, 8.399, 9.997], [4.062, 0.111, 10.231], [3.309, 1.377, 9.569], [6.022, 5.164, 10.418], [9.956, 7.005, 11.416], [3.003, 5.303, 5.251], [2.064, 6.485, 7.414], [9.2, 0.133, 11.835], [3.587, 8.031, 14.49], [1.599, 3.998, 9.293], [7.801, 2.285, 15.244], [3.913, 1.186, 6.523], [8.5, 6.554, 10.914], [7.198, 4.281, 9.738], [4.969, 9.184, 12.466], [1.637, 8.27, 12.227], [9.46, 9.825, 6.305], [8.55, 5.083, 10.149], [7.665, 1.368, 8.136], [1.809, 9.397, 6.046], [8.099, 7.659, 9.76], [6.841, 5.403, 7.028], [6.835, 9.361, 8.055], [8.562, 9.604, 12.961], [0.824, 2.787, 10.01], [6.793, 7.977, 8.91], [0.389, 10.054, 5.521], [3.007, 0.001, 5.814], [6.316, 10.326, 17.069], [3.948, 2.685, 5.804], [3.2, 4.258, 9.12], [1.074, 7.456, 8.249], [0.328, 6.162, 5.484], [9.141, 1.09, 8.811], [9.542, 6.713, 6.362], [3.949, 2.893, 9.711], [3.537, 4.511, 7.577], [6.46, 0.284, 11.017], [5.912, 2.192, 12.752], [1.549, 5.625, 11.927], [3.166, 1.264, 7.969], [1.465, 8.93, 7.609], [0.524, 3.157, 11.6], [4.569, 6.694, 12.283], [2.218, 7.992, 5.284], [5.409, 4.232, 14.486], [6.915, 1.722, 11.598], [8.254, 5.712, 6.248], [1.779, 1.475, 10.13], [6.946, 0.243, 7.185], [0.937, 4.377, 12.708], [9.862, 8.817, 23.312], [2.858, 2.32, 21.743], [8.107, 4.724, 23.739], [8.111, 0.91, 22.224], [9.856, 2.322, 21.74], [4.609, 0.91, 22.227], [9.468, 3.771, 15.241], [4.314, 8.724, 19.503], [2.859, 7.568, 21.727], [1.11, 9.962, 23.744], [8.088, 1.061, 20.143], [8.113, 9.966, 23.745], [9.86, 5.04, 21.924], [6.361, 8.819, 23.316], [6.359, 10.295, 21.934], [1.112, 6.156, 22.207], [5.417, 4.194, 17.239], [7.689, 4.664, 15.873], [4.607, 9.965, 23.749], [1.083, 6.433, 20.073], [9.865, 7.568, 21.724], [2.861, 3.573, 23.325], [6.36, 3.576, 23.32], [8.108, 2.28, 23.696], [3.039, 2.374, 19.62], [9.858, 3.574, 23.322], [9.862, 10.294, 21.928], [10.242, 1.956, 14.549], [3.334, 0.528, 16.213], [6.004, 4.859, 18.994], [4.612, 2.278, 23.7], [4.458, 2.042, 15.261], [6.242, 7.901, 19.485], [1.11, 0.909, 22.222], [0.898, 0.117, 18.339], [10.013, 9.886, 15.541], [1.11, 7.52, 23.682], [9.968, 7.689, 19.573], [1.11, 4.718, 23.74], [9.527, 2.487, 19.576], [1.074, 7.599, 15.446], [0.334, 4.298, 16.49], [6.36, 5.041, 21.919], [8.113, 7.526, 23.678], [6.355, 2.321, 21.74], [2.862, 5.038, 21.926], [1.002, 5.12, 18.166], [8.111, 6.159, 22.205], [2.083, 9.563, 17.036], [4.612, 4.722, 23.741], [8.096, 6.98, 19.991], [2.86, 8.817, 23.315], [1.108, 1.316, 20.056], [8.667, 0.528, 14.637], [1.106, 2.275, 23.697], [10.168, 4.266, 19.278], [2.639, 6.819, 17.987], [7.314, 10.183, 15.814], [6.362, 7.571, 21.726], [0.225, 0.288, 12.284], [2.458, 4.042, 18.872], [1.368, 8.976, 19.7], [2.609, 1.41, 17.854], [9.851, 9.186, 18.167], [4.614, 7.525, 23.678], [4.834, 6.254, 20.061], [6.3, 1.801, 19.559], [2.86, 10.293, 21.931], [6.749, 9.52, 18.42], [6.336, 6.666, 17.917], [4.611, 6.157, 22.205], [1.354, 1.502, 13.316], [4.557, 0.952, 20.123], [10.179, 6.756, 17.802], [1.85, 8.789, 13.966], [4.886, 3.364, 19.667], [6.9, 6.519, 15.962], [2.902, 7.861, 16.33], [6.182, 3.289, 15.819], [4.83, 9.817, 16.611], [7.876, 7.818, 13.551], [2.026, 3.518, 13.618], [2.142, 0.214, 14.605], [6.108, 7.522, 14.381], [10.123, 4.661, 13.602], [10.059, 8.158, 16.322], [6.184, 1.434, 17.506], [8.63, 7.427, 15.424], [2.796, 7.735, 19.624], [4.251, 2.887, 13.348], [4.213, 4.201, 12.068], [10.026, 1.506, 17.961], [3.278, 1.513, 12.615], [7.518, 3.5, 19.262]]}, "structure_after_r2SCAN": {"cell_angstrom": [10.5, 10.5, 29.0], "elements": "O O Si O Si O Si O O O O Si O Si O O Si O O O O O O Si O O O O Si O O O Si Si Si O O Si O O Si O Si O O Si Si O O Si O Si Si O Si Si O O O O O O O O O O O Si O O Si Si Hf O O Hf O Hf Hf O O O O O O Hf O Hf O O O O O Hf Hf O Hf Hf O O Hf Hf O O Hf Hf Hf O O Hf O Hf O O O O O O Hf Hf O O O Hf O Hf O O O O O O O O O O O O Hf O O O Hf Hf O O Mg O Mg Mg Nb O Mg O O O O Nb O O Nb Nb O O O O", "tags": "1110001100010010101011111100111101111010010011000101000010111001101101012222221122122222112122221221112112112121112222121212112111211111211211211111111111111111111111", "positions_angstrom": [[7.145, 2.859, 10.403], [3.6, 5.624, 9.926], [1.049, 7.202, 11.336], [10.055, 2.446, 9.047], [4.059, 4.326, 6.097], [10.076, 6.903, 7.888], [4.656, 5.616, 11.155], [8.302, 1.524, 12.356], [9.13, 8.247, 6.01], [6.52, 6.773, 7.851], [8.006, 0.011, 5.942], [5.232, 9.746, 10.873], [5.602, 4.932, 6.031], [1.937, 6.441, 5.789], [1.422, 7.379, 9.78], [5.473, 0.71, 6.679], [4.76, 7.948, 13.356], [7.048, 4.171, 8.083], [7.558, 6.607, 12.165], [9.766, 10.467, 7.795], [9.064, 0.244, 10.212], [5.594, 8.421, 9.983], [4.041, 0.143, 10.202], [3.289, 1.414, 9.561], [6.025, 5.251, 10.368], [9.951, 7.056, 11.41], [3.003, 5.303, 5.251], [2.064, 6.485, 7.414], [9.152, 0.173, 11.8], [3.514, 8.182, 14.368], [1.586, 4.047, 9.272], [7.796, 2.44, 15.128], [3.913, 1.186, 6.523], [8.504, 6.571, 10.913], [7.193, 4.332, 9.723], [4.971, 9.3, 12.416], [1.6, 8.412, 12.141], [9.46, 9.825, 6.305], [8.559, 5.105, 10.142], [7.665, 1.368, 8.136], [1.809, 9.397, 6.046], [8.097, 7.677, 9.766], [6.841, 5.403, 7.028], [6.835, 9.361, 8.055], [8.494, 9.669, 12.908], [0.819, 2.832, 9.983], [6.793, 7.977, 8.91], [0.389, 10.054, 5.521], [3.007, 0.001, 5.814], [6.313, 10.522, 16.926], [3.948, 2.685, 5.804], [3.19, 4.296, 9.114], [1.074, 7.456, 8.249], [0.328, 6.162, 5.484], [9.141, 1.09, 8.811], [9.542, 6.713, 6.362], [3.922, 2.929, 9.713], [3.537, 4.511, 7.577], [6.46, 0.335, 10.929], [5.845, 2.224, 12.685], [1.583, 5.739, 11.91], [3.166, 1.264, 7.969], [1.465, 8.93, 7.609], [0.534, 3.241, 11.571], [4.535, 6.816, 12.194], [2.218, 7.992, 5.284], [5.44, 4.35, 14.337], [6.866, 1.772, 11.546], [8.254, 5.712, 6.248], [1.758, 1.513, 10.123], [6.946, 0.243, 7.185], [0.938, 4.495, 12.657], [9.822, 9.045, 23.113], [2.818, 2.548, 21.544], [8.067, 4.952, 23.54], [8.071, 1.138, 22.024], [9.816, 2.55, 21.541], [4.569, 1.138, 22.028], [9.448, 3.917, 15.134], [4.258, 8.932, 19.302], [2.818, 7.796, 21.528], [1.07, 10.19, 23.545], [8.059, 1.273, 19.956], [8.073, 10.194, 23.545], [9.82, 5.268, 21.725], [6.321, 9.046, 23.117], [6.319, 10.522, 21.735], [1.072, 6.383, 22.008], [5.401, 4.432, 17.075], [7.69, 4.822, 15.787], [4.567, 10.193, 23.55], [1.053, 6.649, 19.892], [9.825, 7.796, 21.525], [2.82, 3.801, 23.126], [6.319, 3.804, 23.121], [8.068, 2.508, 23.497], [2.997, 2.571, 19.42], [9.818, 3.802, 23.123], [9.821, 10.522, 21.729], [10.24, 2.116, 14.472], [3.331, 0.668, 16.079], [5.986, 5.067, 18.84], [4.571, 2.506, 23.501], [4.401, 2.216, 15.171], [6.191, 8.113, 19.317], [1.07, 1.137, 22.023], [0.851, 0.299, 18.138], [10.056, 10.035, 15.383], [1.07, 7.747, 23.483], [9.915, 7.882, 19.383], [1.07, 4.946, 23.541], [9.509, 2.672, 19.368], [1.014, 7.721, 15.3], [0.34, 4.462, 16.342], [6.32, 5.269, 21.72], [8.073, 7.754, 23.479], [6.315, 2.548, 21.54], [2.822, 5.266, 21.727], [0.982, 5.306, 18.0], [8.071, 6.386, 22.006], [2.082, 9.694, 16.91], [4.571, 4.95, 23.541], [8.042, 7.146, 19.814], [2.82, 9.044, 23.115], [1.043, 1.524, 19.851], [8.687, 0.689, 14.529], [1.066, 2.503, 23.498], [10.162, 4.451, 19.122], [2.586, 6.991, 17.829], [7.364, 10.336, 15.731], [6.322, 7.799, 21.527], [0.15, 0.371, 12.32], [2.458, 4.242, 18.678], [1.289, 9.191, 19.534], [2.567, 1.579, 17.68], [9.792, 9.362, 17.984], [4.574, 7.753, 23.479], [4.792, 6.478, 19.883], [6.275, 2.004, 19.365], [2.82, 10.521, 21.732], [6.703, 9.782, 18.327], [6.289, 6.891, 17.76], [4.57, 6.385, 22.006], [1.325, 1.649, 13.214], [4.524, 1.164, 19.926], [10.132, 6.922, 17.648], [1.773, 8.98, 13.864], [4.859, 3.565, 19.463], [6.84, 6.652, 15.843], [2.831, 7.978, 16.168], [6.189, 3.454, 15.706], [4.855, 9.989, 16.439], [7.791, 7.921, 13.464], [2.021, 3.653, 13.582], [2.132, 0.375, 14.499], [6.034, 7.63, 14.304], [10.1, 4.795, 13.501], [10.006, 8.306, 16.163], [6.16, 1.645, 17.31], [8.562, 7.573, 15.306], [2.736, 7.963, 19.433], [4.202, 2.992, 13.278], [4.208, 4.315, 12.013], [9.984, 1.694, 17.739], [3.228, 1.652, 12.488], [7.495, 3.695, 19.049]]}, "run_times": ["melt and quench of 2 cells with the learned potential PET-MAD, 64 runs (166 atoms): 3,460 to 5,289 s each on 4 vCPUs (AMD EPYC).", "r²SCAN relaxation, 128 runs (166 atoms): 103 to 1,461 s each on 16 vCPUs (AMD EPYC, Intel Xeon).", "HSE06 single point, 4 runs (166 atoms): 423 to 511 s each on 16 vCPUs (AMD EPYC)."]}